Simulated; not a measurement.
{"formula": "BaSm2FeS5", "space_group": "I4/mcm", "property": "orbital make-up of the electronic states", "method": {"name": "r²SCAN, with Löwdin's projections of the states", "program": "our DFT code", "known_error": "In our tests on 61 crystals, our DFT code and VASP agreed within 0.05 eV on a centre and 1 point on a share nine times in ten, but another choice of orbitals often changes a share by 10 to 60% of itself, and typically moves a centre by 0.1 eV, or by 0.3 for an early metal's d and 0.7 for a metal's p."}, "notes": ["Our DFT code projects the states on free atoms' orbitals, made orthogonal by Löwdin's method, and our own script averages over energy, so counts and shares are approximate.", "A shell's centre is the mean energy of the middle 80% of its filled states, over all its element's atoms, and its marks are the means around their 10% and 90% points. Its count includes its share of the bonds, so a formally empty shell has one too.", "Energies are from the valence-band top, and states are counted down to −12 eV, or −17 for Ba 5p, Sm 5d and S 3p. A shell may have gaps between its marks, so its centre is a mean and needn't be a level. Weight in a distant band can pull a mark far out, and the centre too.", "The shares of the highest filled and the lowest empty state are means over any states that are degenerate with them. Those within 0.3 eV can differ, since a flatter band nearby can outweigh that state.", "The rest of the states lies in shells that aren't named, such as most elements' outer s, or in no orbital, as between the atoms. Most metals' empty p shells aren't projected on, so their neighbours' counts and shares take in part of that weight.", "The empty d shell of Ba is projected on for the shares, and not for the counts.", "The d shells of Ba and Sm are wide enough to take in part of the neighbours' states, so their weight in the filled states can be too high.", "These states are calculated without spin–orbit coupling, which would split Ba 5p.", "The remaining notes are on the crystal's structure and ground state.", "Sm is calculated as trivalent, with its 4f electrons held in the core, so their moment and levels are left out. Its PAW file is pslibrary's, regenerated with an added f projector that was set by agreement with VASP.", "Sm's empty 4f level may really lie below the conduction band, and narrow the gap.", "r²SCAN can choose the wrong magnetic order, or give one to a crystal that really has none."], "caution": "The crystal's structure or ground state is in some doubt; see the notes after the results.", "values": {"filled_shells": {"Ba 5p": {"electrons_per_atom": 6.0, "centre_eV": -13.29, "lower_mark_eV": -14.0, "upper_mark_eV": -12.5}, "Sm 5d": {"electrons_per_atom": 1.9, "centre_eV": null, "lower_mark_eV": null, "upper_mark_eV": -1.8}, "Fe 3d": {"electrons_per_atom": 6.4, "centre_eV": -3.46, "lower_mark_eV": -5.3, "upper_mark_eV": -0.6}, "S 3p": {"electrons_per_atom": 4.9, "centre_eV": -3.31, "lower_mark_eV": -5.1, "upper_mark_eV": -1.6}}, "shares_within_0.3_eV_of_the_valence_band_top_percent": {"Fe 3d": 75, "Sm 5d": 9, "S 3p": 8, "Ba 5d": 2, "the rest": 6}, "shares_within_0.3_eV_of_the_conduction_band_bottom_percent": {"Fe 3d": 72, "Sm 5d": 10, "S 3p": 10, "Ba 5d": 3, "the rest": 5}, "shares_of_the_highest_filled_state_percent": {"Fe 3d": 78, "S 3p": 13, "Sm 5d": 3, "Ba 5d": 1, "the rest": 5}, "shares_of_the_lowest_empty_state_percent": {"Fe 3d": 75, "Sm 5d": 11, "S 3p": 6, "Ba 5d": 3, "the rest": 4}, "other_spins_edge_below_the_valence_band_top_eV": 0.66, "other_spins_edge_above_the_conduction_band_bottom_eV": 0.31, "top_and_bottom_have_opposite_spins": false}, "structure": {"cell": {"a": 7.801, "c": 13.515}, "sites": [["Ba", "4a", 0, 0, 0.25], ["Sm", "8h", 0.162, 0.662, 0], ["Fe", "4b", 0, 0.5, 0.25], ["S", "4c", 0, 0, 0], ["S", "16l", 0.1484, 0.6484, 0.3663]], "relaxed_in": "r²SCAN", "starting_structure": "a calculated one from the Materials Project"}, "ground_state": {"method": "r²SCAN", "program": "our DFT code", "energy_above_hull_meV_per_atom": 27, "magnetic_order_without_4f_moments": "ferromagnetic", "kind_of_order_is_decided_in_this_method": false}, "notes_on_the_results": {"notes": ["Part of Sm 5d lies far down, among the s bands, which pull its lower mark down to −12.7 eV, and can pull its centre too, which comes out at −4.50 eV, so neither is given as a value.", "The highest energy at which Ba 5p holds most of the states is −13.41 eV, with no empty range between that and the next filled states.", "The remaining notes are on the crystal's structure and ground state.", "The magnetic order is undecided, since the lowest states are too close to rank with confidence.", "The gap depends on the order: in r²SCAN and on the same k-points, another state, with opposed spins and no net moment, has a gap that is 0.12 eV wider.", "A distortion to a lower symmetry shifts atoms by up to 0.05 Å, which is averaged out in the structure that is given. Before that averaging, Fe has 4 S (2 at 2.24 and 2 at 2.30 Å). Without that distortion it may have no gap.", "Without a U, the gap in r²SCAN of a compound with moments on an open d shell can be several times too narrow."]}, "run_times": {"this_property": ["Our DFT code, r²SCAN single point with density of states, 2 runs (36 atoms, 48 k-points, 245-point k-mesh for the density of states, spin-polarised): 24 min each on 16 vCPUs (Intel Xeon).", "Of these, the runs added for the analysis of the shells (methods run: r²SCAN) used 6.4 vCPU-hours.", "Of these, the runs added for the analysis of the band edges (methods run: r²SCAN) used 6.3 vCPU-hours.", "A calculation may also rest on runs that weren't added for it."]}}